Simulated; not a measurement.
{"formula": "Li5TlO4", "space_group": "P4_2/nmc", "property": "point defect", "of": {"defect": "N on O's site", "site": ["O", "8g", 0.25, 0.6359, 0.0238]}, "method": {"name": "r²SCAN supercell at one k-point, searched from several starting structures in PBEsol, corrected for its size, and set against HSE06's band edges", "program": "VASP 6.6.1, with our DFT code for the band edges and the permittivity, and pydefect 0.10.1 for the correction", "known_error": "Twenty-four acceptors' levels were 0.26 eV from measured ones on average, and mostly too deep, and localised holes were up to 0.8 eV too deep; formation energies were 0.5 eV off for Schottky and Frenkel pairs, nearly all in halides, and a like calculation of neutral oxygen vacancies was 0.8 eV off."}, "notes": ["N₂ and O₂ are taken as no richer than at 1000 K and 1 bar, and all else is at 0 K.", "The remaining notes are on the crystal's structure and ground state.", "The gap in r²SCAN is typically 20 to 30% too narrow, by our tests."], "caution": "Some of these results are doubtful; see the notes after them.", "structure": {"origin_choice": 2, "cell": {"a": 13.197, "c": 4.707}, "sites": [["Li", "2a", 0.75, 0.25, 0.75], ["Li", "2b", 0.75, 0.25, 0.25], ["Li", "4d", 0.25, 0.25, 0.1543], ["Li", "8f", -0.0113, 0.0113, 0.25], ["Li", "8f", 0.1204, 0.8796, 0.25], ["Li", "16h", 0.11, 0.1413, 0.6849], ["Tl", "8g", 0.25, 0.5231, 0.7113], ["O", "8g", 0.25, 0.1338, 0.9117], ["O", "8g", 0.25, 0.6359, 0.0238], ["O", "16h", 0.0101, 0.1143, 0.9699]], "relaxed_in": "r²SCAN", "starting_structure": "a measured one from the Crystallography Open Database"}, "values": {"host_band_gap_eV": 3.3, "stable_charges": null, "transition_levels": [{"charges": "+3/+2", "above_valence_band_eV": null, "below_conduction_band_eV": null}, {"charges": "+2/+1", "above_valence_band_eV": null, "below_conduction_band_eV": null}, {"charges": "+1/0", "above_valence_band_eV": null, "below_conduction_band_eV": null}, {"charges": "0/-1", "above_valence_band_eV": 2.21, "below_conduction_band_eV": 1.1, "kind": "hole localised at the defect"}], "formation_energy_with_fermi_level_at_valence_band_top_eV": {"+3": 1.29, "+2": null, "+1": 3.22, "0": 4.76, "-1": 6.97}, "formation_energy_with_fermi_level_in_mid_gap_eV": 4.76, "growth_for_these_energies": {"favours_the_defect": "most", "chemical_potentials_from_elements_at_0_K_eV": {"N": -1.03, "O": -1.35}, "in_equilibrium_with": ["N₂ gas at 1000 K and 1 bar", "solid Li₂O from the Materials Project", "solid Tl₂O from the Materials Project"]}, "unpaired_electrons": {"+3": 0, "+1": 2, "0": 1, "-1": 0}, "capture_of_a_carrier": {"charge_before": 0, "captures": "electron", "zero_phonon_line_eV": 1.1, "relaxation_energy_eV": 0.57, "mean_phonon_energy_meV": 57, "huang_rhys_factor": 10.0, "classical_barrier_to_nonradiative_capture_eV": 0.12, "emission_peak_if_radiative_eV": 0.52, "emission_width_at_300_K_eV": 0.48}}, "ground_state": {"method": "r²SCAN", "program": "our DFT code", "energy_above_hull_meV_per_atom": 0, "magnetic_order": "none"}, "notes_on_the_results": {"notes": ["Charges from +3 to −1 were calculated, in a supercell of 160 atoms whose images lie 9.4 Å apart. There, at one mean-value k-point, away from Γ, VASP relaxed 21 defect structures with PBEsol, and then, with r²SCAN, the best at each charge that the defect held. A relaxation stops, often at its first step in the second functional, once it is predicted to gain under 4 meV more in the first or 8 meV in the second, and that gain is counted. One that runs out of steps may have up to 50 meV left. The size correction (after Kumagai and Oba) uses a static permittivity of 9.1 to 12.4 by axis. Of three sites it is on the one that is lowest at a charge of −1, by 0.34 and 0.47 eV in PBEsol. Its other charges were started only there, and on another site its levels may differ.", "Aligned by the mean electrostatic potential, HSE06's valence-band top lies 0.77 eV below r²SCAN's, and its conduction-band bottom 0.30 eV above r²SCAN's, whose gap is 2.24 eV with the supercell's settings. These values leave out spin–orbit coupling, which hardly changes the ground state's gap. Unless it is said below, a deep level stays put while those edges move, so its depth changes by that edge's shift.", "The level (+2/+1) isn't settled: at a charge of +2, its electron might trap itself in so polar a crystal, and no distortion that would trap it was calculated. Whatever that state's energy, the charges +3 and +1 cross 0.97 eV above the valence-band top and 2.34 eV below the conduction-band bottom. The charge of +1 may not be stable at all, since the state at a charge of +2 may lie lower. The level (+1/0) isn't settled, since if the localised hole comes out too deep, it comes out too near the valence band. The crossing (+1/−1) doesn't depend on that, and lies 1.87 eV above the valence-band top. At the level (0/−1) the hole is localised on a single N (one with 4 Li and 1 Tl neighbours). Its energy is taken from the orbital that it empties, in the distorted cell with that orbital filled, since r²SCAN would spread it out, and moves with the valence-band top from r²SCAN to HSE06.", "At a charge of −1, it has 4 Li at 1.84 to 2.03 Å and 1 Tl at 2.07 Å, where O had 4 Li at 1.84 to 2.02 Å and 1 Tl at 2.09 Å. At a charge of +1, with two unpaired electrons and 50% of the atoms' spin on one N and one O, it has 1 O at 1.32 Å, 2 Li at 2.07 to 2.17 Å and 1 Tl at 2.23 Å, where O had 4 Li at 1.84 to 2.02 Å and 1 Tl at 2.09 Å (of which 2 Li are now 2.07 to 2.80 Å away), and lies 0.3 Å off the site, and one O atom has moved 2.1 Å towards the defect's site. At a charge of +3, it has 2 O at 1.40 to 1.46 Å, 1 Li at 1.90 Å and 1 Tl at 2.26 Å, where O had 4 Li at 1.84 to 2.02 Å and 1 Tl at 2.09 Å (of which 3 Li are now 2.14 to 3.34 Å away), and lies 1.1 Å off the site, and one O atom has moved 2.0 Å towards the defect's site. At a charge of 0 the defect has the localised hole. 66% of its orbital is on one N. The N's 4 bonds to Li, of 1.84 to 2.03 Å, lengthen by between 0.04 and 0.07 Å, and its bond to Tl, of 2.07 Å, hardly changes.", "At a charge of 0 the defect can capture an electron from the conduction-band bottom, which frees 1.10 eV. The atoms then move, by 2.8 amu^½ Å in mass-weighted distance, and give 0.57 eV to phonons, so the emission peaks at 0.52 eV. Of that relaxation, 0.27 eV is the correction for the cell's size, mostly for the ions' polarisation beyond it. The motion and its forces are only those within the cell. By the forces that set off that motion, the phonons' mean energy is 57 meV, and so the Huang–Rhys factor is 10.0. That makes the band 0.43 eV wide at half its height in the cold, and 0.48 eV at 300 K. The two states' parabolas cross 0.12 eV up, which is the classical barrier to capture without light. Any error in HSE06's gap passes into these energies. Stiff modes rule the phonons' mean energy, so the Huang–Rhys factor is a lower bound. In our tests in GaN, this method's emission peaks were 0.15 to 0.9 eV too low.", "These further numbers aren't settled. A state at a charge of +2 isn't counted, since this method can't put a further, loosely held hole on the same footing as the trapped first one. If it is counted, then by r²SCAN's own states, at +3, +2, +1, 0 and −1, without the trapped one, (+3/+2) lies 0.54 eV above the valence-band top, and (+2/+1) lies 1.39 eV above the valence-band top.", "There is only a bound on the energy at a charge of +2, so the levels on either side aren't settled. By this method a hole also traps itself in the perfect crystal, by 0.46 eV, so no more than the rest of its depth binds it to the defect.", "These numbers aren't settled, and are only for information. The charges that came out stable are +3, +1, 0 and −1. With the Fermi level at the valence-band top, the formation energy came out at 4.34 eV or less at a charge of +2. A bound isn't a run's energy, but that of the next charge with a weakly bound carrier added. Counted from the valence-band top, the runs put the level (+3/+1) at 0.96 eV and the level (+1/0) at 1.54 eV.", "No charge more positive than +3 was calculated, though it may reach one, so a level may be missing, and the formation energy too high. Each charge's spin was chosen at a k-point that splits degenerate levels, and in PBEsol unless another came close there, so a higher one may be the true one. Only the nearest neighbours are listed, so longer bonds may be left out. In such a compound of Tl, HSE06's gap may be too wide as well as too narrow, and the levels' depths err with it. The edges' error also passes into the formation energies of charged states, and of those with a shallow or localised carrier."]}, "run_times": {"this_property": ["Our DFT code, HSE06 single point with band energies (80 atoms, 12 k-points, bands at 2 k-points): 6.7 min on 32 vCPUs (Intel Xeon).", "Our DFT code, r²SCAN single point with band energies (80 atoms, 32 k-points, bands at 4 k-points): 31 s on 16 vCPUs (Intel Xeon).", "Our DFT code, r²SCAN DFPT Γ-point phonons, permittivity and Born charges with their ground state (80 atoms, 16 k-points, further k-points of its own for the field's response): 6.9 min on 16 vCPUs (Intel Xeon).", "pydefect, finite-size charge corrections, 31 runs: 2 to 10 s each on 4 vCPUs, summing to 1.9 min.", "Its runs, timed or not, include those on the perfect crystal, and any on an element, but not those behind its hull of competing phases."]}}